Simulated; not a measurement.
{"formula": "Y3IrZn3", "space_group": "C2/m", "property": "electric field gradients and quadrupole couplings", "method": {"name": "r²SCAN", "program": "dft", "known_error": "These runs use's own PAW data, which differ from the ground state's."}, "notes": ["The gradients are for atoms at rest. Vzz is the tensor's principal value of largest size. A coupling is the size of eQVzz/h, for the isotope's tabulated quadrupole moment Q (Stone, IAEA, INDC(NDS)-0833, 2021). A site's number counts its element's sites in the structure's order.", "Spin–orbit coupling is left out, which can move the gradients at and beside Ir. In our tests it moved some heavy elements' by next to nothing, and Bi's in Bi₂Se₃ by over half."], "caution": "Some of these results are doubtful; see the notes after them.", "values": {"sites": {"Y1": {"Vzz_1e21_V_per_m2": 5.6, "asymmetry": 0.99}, "Y2": {"Vzz_1e21_V_per_m2": 3.08, "asymmetry": 0.58}, "Y3": {"Vzz_1e21_V_per_m2": 3.59, "asymmetry": 0.28}, "Ir": {"Vzz_1e21_V_per_m2": -23.3, "asymmetry": 0.03, "Vzz_axis": "towards a neighbouring Zn", "isotope": "191Ir", "quadrupole_coupling_size_MHz": 460, "highest_NQR_line_MHz": 230}, "Zn1": {"Vzz_1e21_V_per_m2": 3.69, "asymmetry": 0.41, "isotope": "67Zn", "quadrupole_coupling_size_MHz": 10.9, "highest_NQR_line_MHz": 3.17}, "Zn2": {"Vzz_1e21_V_per_m2": 4.48, "asymmetry": 0.64, "isotope": "67Zn", "quadrupole_coupling_size_MHz": 13.2, "highest_NQR_line_MHz": 3.72}, "Zn3": {"Vzz_1e21_V_per_m2": -7.01, "asymmetry": 0.62, "isotope": "67Zn", "quadrupole_coupling_size_MHz": 20.7, "highest_NQR_line_MHz": 5.83}}}, "structure": {"cell": {"a": 10.677, "b": 3.944, "c": 15.058, "beta": 105.86}, "sites": [["Y", "4i", 0.0246, 0, 0.3845], ["Y", "4i", 0.1175, 0, 0.9218], ["Y", "4i", 0.2393, 0, 0.2406], ["Ir", "4i", 0.2754, 0, 0.6261], ["Zn", "4i", 0.343, 0, 0.4657], ["Zn", "4i", 0.3999, 0, 0.9246], ["Zn", "4i", 0.4779, 0, 0.773]], "relaxed_in": "r²SCAN", "starting_structure": "a calculated one from the Alexandria database"}, "ground_state": {"method": "r²SCAN", "program": "dft", "energy_above_hull_meV_per_atom": 76, "magnetic_order": "none"}, "notes_on_the_results": {"notes": ["By Löwdin's projections in the DFT code, Ir's d orbitals hold 8.35 electrons, and dxy + dx²−y² − (dxz + dyz)/2 − dz² is +0.04, with z along the axis of Vzz. These counts move charge from anions to cations, so they compare only between sites with like neighbours, and to about 0.03 electron. A positive imbalance makes Vzz more positive, but uneven p orbitals, which aren't counted, often outweigh it.", "The gradient at Ir is less sure than the known error says.", "At Y1, Y2, Y3, Zn1, Zn2 and Zn3, a coarser mesh of k-points may change the gradient by up to a quarter, or by 0.04 × 10²¹ V/m² where it is small.", "Where the asymmetry is near 1, Vzz's sign and axis say little."]}, "run_times": {"this_property": ["r²SCAN single point with electric field gradients (14 atoms, 756 k-points): 44 s on 16 vCPUs (Intel Xeon).", "r²SCAN single point with electric field gradients on a coarser k-mesh as a check (14 atoms, 400 k-points): 84 s on 4 vCPUs (Intel Xeon).", "r²SCAN single point (14 atoms, 400 k-points): 39 s on 16 vCPUs (Intel Xeon).", "Together these used 28 vCPU-minutes."]}}